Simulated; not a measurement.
{"formula": "RbSbB2O6", "space_group": "Cc", "property": "electronic permittivity and Born charges", "method": {"name": "HSE06 perturbation theory, with the ions held, on the structure from r²SCAN", "program": "dft", "known_error": "In our tests of HSE06 on 19 crystals without moments, the electronic permittivity was typically 2% from the measured one, and at worst 35% too low."}, "notes": ["The indices and the reflectance, at normal incidence, hold well below the gap and above the vibrations, and the polarisability is by Clausius and Mossotti's relation. A single permittivity is a mean over directions, and the single index and the reflectance follow from the mean electronic permittivity. The principal indices are listed lowest first, and the birefringence is their spread.", "Tensors have x along a and y in the plane of a and b, and a Born tensor is that of the atom at its site's listed position, with a row for each direction of the field. An element's sites are numbered in the structure's order.", "The structure's stability wasn't tested in HSE06.", "The values leave out spin–orbit coupling.", "The remaining notes are on the crystal's structure and ground state.", "The gap in r²SCAN is typically 20 to 30% too narrow, by our tests."], "caution": "The crystal's structure or ground state is in some doubt; see the notes after the results.", "structure": {"cell": {"a": 11.761, "b": 7.181, "c": 7.447, "beta": 125.39}, "sites": [["Rb", "4a", 0, 0.0218, 0], ["Sb", "4a", 0.0923, 0.4862, 0.8337], ["B", "4a", 0.2928, 0.1333, 0.0046], ["B", "4a", 0.3253, 0.2067, 0.5923], ["O", "4a", 0.0939, 0.4187, 0.089], ["O", "4a", 0.1935, 0.2568, 0.8624], ["O", "4a", 0.2463, 0.0513, 0.4768], ["O", "4a", 0.2699, 0.3804, 0.5375], ["O", "4a", 0.4272, 0.1828, 0.154], ["O", "4a", 0.4633, 0.1971, 0.764]], "relaxed_in": "r²SCAN", "starting_structure": "a measured one from the Crystallography Open Database"}, "values": {"electronic_permittivity": 2.81, "refractive_index": 1.68, "principal_refractive_indices": [1.624, 1.692, 1.71], "birefringence": 0.085, "reflectance_below_the_gap": 0.064, "electronic_polarisability_Å3_per_formula_unit": 11.5, "electronic_permittivity_tensor": [[2.78, 0, 0.14], [0, 2.86, 0], [0.14, 0, 2.79]], "born_charges_e": [{"site": "Rb", "mean": 1.29, "tensor": [[1.2, 0, -0.02], [0.01, 1.42, 0.05], [0, 0.04, 1.24]]}, {"site": "Sb", "mean": 5.02, "tensor": [[5.16, 0.13, -0.16], [-0.16, 4.66, 0.34], [0, -0.61, 5.26]]}, {"site": "B1", "mean": 2.26, "tensor": [[1.97, 0.01, 1.39], [-0.22, 2.79, -0.86], [1.1, -0.25, 2.03]]}, {"site": "B2", "mean": 2.26, "tensor": [[1.77, -0.57, 1.12], [-0.34, 3.11, -0.08], [0.93, -0.34, 1.89]]}, {"site": "O1", "mean": -1.88, "tensor": [[-1.89, 0.06, 0.88], [-0.03, -1.34, 0], [0.83, -0.1, -2.42]]}, {"site": "O2", "mean": -1.92, "tensor": [[-1.7, 0.87, -0.63], [0.88, -2.39, 0.87], [-0.5, 0.7, -1.67]]}, {"site": "O3", "mean": -1.6, "tensor": [[-1.02, 0.05, -0.4], [0.01, -2.68, -0.41], [-0.36, -0.25, -1.08]]}, {"site": "O4", "mean": -1.89, "tensor": [[-1.63, 0.9, -0.5], [0.69, -2.5, 0.64], [-0.46, 0.72, -1.54]]}, {"site": "O5", "mean": -1.73, "tensor": [[-1.91, -0.04, -0.86], [0.23, -1.43, 0.28], [-0.85, -0.06, -1.86]]}, {"site": "O6", "mean": -1.81, "tensor": [[-1.95, 0.4, -0.82], [0.55, -1.65, 0.34], [-0.69, 0.24, -1.83]]}]}, "ground_state": {"method": "r²SCAN", "program": "dft", "energy_above_hull_meV_per_atom": 0, "magnetic_order": "none"}, "notes_on_the_results": {"notes": ["The remaining notes are on the crystal's structure and ground state.", "Learned potentials relaxed some other structures of this formula and put them higher, and DFT didn't calculate them, so one may still be lower."]}, "run_times": {"this_property": ["HSE06 single point (20 atoms, 12 k-points): 13 s on 16 vCPUs (AMD EPYC).", "HSE06 DFPT permittivity and Born charges with their ground state (20 atoms, 12 k-points, further k-points of its own for the field's response): 67 s on 16 vCPUs (AMD EPYC).", "Together these used 21 vCPU-minutes."]}}